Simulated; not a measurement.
{"formula": "Na2SbF5", "space_group": "P2_12_12_1", "property": "effective masses", "method": {"name": "r²SCAN without spin–orbit coupling or phonons, as the bare bands' conductivity masses, averaged over each edge's carriers at 300 K", "program": "The DFT code and BoltzTraP2 26.3.1", "known_error": "We have no test on bands as narrow as its holes', whose masses depend strongly on the functional, and whose real carriers often hop as small polarons, while in our tests the electrons' masses of 12 semiconductors were 8% off HSE06's."}, "notes": ["A carrier's mass is the harmonic mean over directions.", "The distance to the next band is the least at one k-point, among the states within 0.1 eV of the edge.", "Spin–orbit coupling on its heavy atoms can change the masses markedly.", "Coordinates of k are in the reciprocal axes of the conventional cell.", "The remaining notes are on the crystal's structure and ground state.", "The gap of a halide in r²SCAN is typically 25 to 35% too narrow, by our tests."], "caution": "The crystal's structure or ground state is in some doubt; see the notes after the results.", "structure": {"cell": {"a": 5.414, "b": 8.092, "c": 11.098}, "sites": [["Na", "4a", 0.0027, 0.1103, 0.2385], ["Na", "4a", 0.0799, 0.6447, 0.9352], ["Sb", "4a", 0.0128, 0.0766, 0.8797], ["F", "4a", 0.1135, -0.0015, 0.7091], ["F", "4a", 0.1384, 0.5554, 0.4475], ["F", "4a", 0.1811, 0.36, 0.2058], ["F", "4a", 0.1735, 0.3627, 0.627], ["F", "4a", 0.2185, 0.1022, 0.4259]], "relaxed_in": "r²SCAN", "starting_structure": "a calculated one from the Materials Project"}, "values": {"electron_mass_mₑ": 1.8, "electron_masses_by_direction_mₑ": {"along a": 1.1, "along b": 2.5, "along c": 3.2}, "electron_density_of_states_mass_mₑ": 3.7, "effective_density_of_conduction_states_at_300_K_per_cm3": 1.8e+20, "conduction_bottom_at": "zone-boundary point k = (0.5, 0, 0.5)", "distance_to_the_next_conduction_band_eV": 0.0, "hole_mass_mₑ": 8.9, "hole_masses_by_direction_mₑ": {"along b": 5.5, "along a": 8.7, "along c": 24}, "hole_density_of_states_mass_mₑ": 11, "effective_density_of_valence_states_at_300_K_per_cm3": 8.7e+20, "valence_top_at": "near k = (0.42, 0, 0)", "distance_to_the_next_valence_band_eV": 0.0}, "ground_state": {"method": "r²SCAN", "program": "dft", "energy_above_hull_meV_per_atom": 0, "magnetic_order": "none"}, "notes_on_the_results": {"notes": ["Two bands meet at the conduction bottom, to within 5 meV.", "The remaining notes are on the crystal's structure and ground state.", "Learned potentials relaxed some other structures of this formula and put them higher, and DFT didn't calculate them, so one may still be lower."]}, "run_times": {"this_property": ["r²SCAN single point with band energies, 6 runs (32 atoms, 24 k-points): from 18 s (bands at 28 k-points) to 2.2 min (bands at 320 k-points) on 16 vCPUs (AMD EPYC), summing to 8.0 min.", "r²SCAN single point with band energies (32 atoms, 24 k-points, bands at 1 k-point): 23 s on 4 vCPUs (AMD EPYC).", "BoltzTraP2, band interpolation and Boltzmann transport (32 atoms, 8 bands, 598 irreducible k-points): 9 s on 4 vCPUs (Intel Xeon).", "Together these used 2.2 vCPU-hours."]}}